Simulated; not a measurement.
{"formula": "C6H3N2SBr", "space_group": "P-1", "property": "point defect", "of": {"defect": "S vacancy"}, "method": {"name": "HSE06 supercell at one k-point, with the atoms held where r²SCAN+rVV10 left them after a search in PBEsol, and corrected for its size", "program": "VASP 6.6.1, with our DFT code for the band gap and the permittivities, and pydefect 0.10.1 for the correction", "known_error": "Seven anion vacancies' levels were 0.5 eV from measured ones on average."}, "notes": ["Charges from +2 to −2 were calculated, in a supercell of 104 atoms whose images lie 11.3 Å apart. There, at one mean-value k-point, away from Γ, VASP relaxed 15 defect structures with PBEsol, and then, with r²SCAN+rVV10, the best at each charge that the defect held. A relaxation stops, often at its first step in the second functional, once it is predicted to gain under 4 meV more in the first or 8 meV in the second, and that gain is counted. One that runs out of steps may have up to 50 meV left. The size correction (after Kumagai and Oba) uses a static permittivity of 2.6 to 4.1 by axis.", "Only the nearest neighbours are listed, so longer bonds may be left out.", "The remaining notes are on the crystal's structure and ground state.", "In a crystal of molecules, the gap in r²SCAN+rVV10 was typically 35 to 45% narrower than by G₀W₀ in our tests."], "caution": "Some of these results are doubtful; see the notes after them.", "values": {"host_band_gap_eV": 3.25, "stable_charges": [0], "further_charges_may_be_stable": true, "transition_levels": []}, "structure": {"cell": {"a": 6.982, "b": 7.142, "c": 7.582, "alpha": 68.84, "beta": 76.25, "gamma": 69.36}, "sites": [["C", "2i", 0.1661, 0.0702, 0.2378], ["C", "2i", 0.1914, 0.2553, 0.0927], ["C", "2i", 0.2012, 0.8892, 0.1953], ["C", "2i", 0.2539, 0.2609, 0.9057], ["C", "2i", 0.2625, 0.8874, 0.0043], ["C", "2i", 0.2908, 0.0762, 0.8589], ["H", "2i", 0.1224, 0.0733, 0.3839], ["H", "2i", 0.1641, 0.3949, 0.1322], ["H", "2i", 0.2769, 0.4016, 0.7961], ["N", "2i", 0.3053, 0.7253, 0.9374], ["N", "2i", 0.3563, 0.0499, 0.6852], ["S", "2i", 0.378, 0.8088, 0.7125], ["Br", "2i", 0.1789, 0.6375, 0.3869]], "relaxed_in": "r²SCAN+rVV10", "starting_structure": "a measured one from the Crystallography Open Database"}, "ground_state": {"method": "r²SCAN+rVV10", "program": "our DFT code", "energy_above_hull_meV_per_atom": 332, "magnetic_order": "none"}, "notes_on_the_results": {"notes": ["VASP then ran HSE06 on two of the defect's structures and on the perfect cell, with the atoms held. Those are the states that were stable in r²SCAN or might become so, and the hybrid hasn't tested any other charge. The valence-band top is the perfect cell's highest level, moved by r²SCAN's step from its k-point to the true top, and the gap of 3.2 eV is HSE06's by our DFT code.", "A carrier is widely spread in the hybrid. In so small a cell its exchange with itself and the size correction then make its level too deep, so that isn't settled.", "A charge of −1 isn't counted, since its last carriers are probably the band's own, which only so small a cell holds near the defect.", "As the Fermi level rises through the gap, the defect's charge seems to go from 0 to −1. (0/−1) isn't settled, and came out 3.13 eV above the valence-band top and 0.11 eV below the conduction-band bottom. No positive state was found to be stable in the gap.", "Counting from the valence-band top, the study from r²SCAN+rVV10's energies, in the same gap, has no level in the gap.", "At a charge of 0, its 2 nearest N (at first 1.61 Å away) move by up to 0.7 Å outwards and 0.1 Å inwards. At a charge of −1, with one unpaired electron and 73% of the atoms' spin on three C and two N, one C atom nearby moves 1.0 Å, and then has 1 N at 1.17 Å and 1 C at 1.39 Å, while one other C atom moves 0.8 Å.", "At a charge of 0, HSE06 leaves a force of 1.1 eV/Å, net of any in the perfect cell, on an atom, so that state might gain up to some tenths of an eV by relaxing. At a charge of −1 a carrier has a wide orbital, which in so small a cell gains up to 0.10 eV too much by exchange with itself, so it may be bound that much less.", "HSE06 often makes so wide a gap too narrow, by a few tenths of an eV or, in the widest, by over 2 eV, so levels may lie further from one edge or both than is given, and one just inside the true gap may be missed."]}, "run_times": {"this_property": ["Our DFT code, r²SCAN single point, 2 runs (26 atoms): 5 s (36 k-points) and 12 s (120 k-points) on 16 vCPUs (AMD EPYC).", "Our DFT code, r²SCAN single point with band energies, 4 runs (26 atoms): from 7 s (36 k-points, bands at 44 k-points) to 12 s (36 k-points, bands at 145 k-points) on 16 vCPUs, summing to 36 s.", "Our DFT code, HSE06 single point with band energies (26 atoms, 36 k-points, bands at 3 k-points): 2.4 min on 16 vCPUs (Intel Xeon).", "Our DFT code, r²SCAN DFPT Γ-point phonons, permittivity and Born charges with their ground state (26 atoms, 48 k-points, further k-points of its own for the field's response): 69 s on 16 vCPUs (Intel Xeon).", "pydefect, finite-size charge corrections, 16 runs: 2 to 3 s each on 4 vCPUs (AMD EPYC), summing to 37 s.", "Its runs, timed or not, include those on the perfect crystal, and the semilocal search for the defect's structures."]}}